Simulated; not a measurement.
{"material": "amorphous Ti₀.₇Nb₀.₃O₁.₅₆N₀.₃₉ on GaN", "family": "amorphous insulators on GaN and silicon carbide", "design": {"channel": "GaN", "host": "Ti", "guest": "Nb", "share": 0.3, "nitrogen": 0.2}, "what": "one cell of amorphous Ti₀.₇Nb₀.₃O₁.₅₆N₀.₃₉", "formula": "Nb11Ti26N15O57", "method": "Quenched from the melt with the learned potential PET-MAD, which also gave the vibrations, and relaxed with its cell in r²SCAN (our DFT code). The gap with vibrations is from one snapshot, so its difference from the gap at rest is noisy. A gap is at Γ. It passes over one filled level for every 20 anions, and up to as many empty ones that are spread over fewer than ten atoms. The optical permittivity is from r²SCAN in VASP.", "check_against_measurements": {"summary": "Barriers for holes were compared with 18 photoemission values from three groups, mostly of simple oxides on GaN. A change of insulator within one group's values was 0.63 eV off, against 1.03 eV for predicting no change, but among the metal oxides alone it was hardly better than predicting no change. Barriers for electrons failed the same check (1.6 eV off, no better than no change), and oxynitrides, the interface's own dipole and the other properties are unchecked.", "properties": {"barrier for holes": {"bar": "missed, with an error in a change of 0.63 eV, where 0.5 was allowed and predicting no change gives 1.03", "least_change_taken_as_resolved": "0.65 eV"}}, "failed": {"barrier for electrons": "an error in a change of 1.63 eV, against a bar of 0.50 and 1.60 for predicting no change"}}, "known_limit": "Against 12 measured cases on GaN and SiC, ten of this method's conduction edges were within about 0.8 eV, as often high as low. MgO's was about 3 eV too low, and that of an oxide of Al and Ti 1.5 eV too high. So a change in the barrier for electrons between insulators was no better than predicting none.", "caveats": ["By our own rule, a cell is partly crystallised if its cations' strongest Bragg peak is over half a perfect crystal's. Glassy ones have 0.15 to 0.4 of it, and some lie between.", "The hybrid's gaps of these glasses can miss those of real films by about 2 eV either way. Silica's is 9.9 eV against a measured 8.9 (Afanas'ev and Stesmans, 2000), and MgO's barriers on GaN are 2.3 eV for holes and 0.1 for electrons, against a measured 1.2 and 2.8 (Supardan and colleagues, 2019)."], "quench_ps": 13.8, "partly_crystallised": false, "density_g_cm3": 3.587, "optical_permittivity_zz": 5.245, "gap_ev": {"r2scan": 2.625, "hse06": 3.588, "dielectric_dependent_pbe0": 3.85, "dielectric_dependent_pbe0_with_vibrations": 3.589}, "cations": {"Nb": {"anions_around": 5.364, "median_bond_angstrom": 1.959}, "Ti": {"anions_around": 5.038, "median_bond_angstrom": 1.911}}, "largest_force_left_ev_angstrom": 0.044, "structure_from_learned_potential": {"lattice_angstrom": [[11.649, 0.0, 0.0], [0.0, 11.649, 0.0], [0.0, 0.0, 11.649]], "sites_fractional": [["Nb", 0.3389, 0.4472, 0.1927], ["N", 0.2123, 0.7337, 0.6243], ["N", 0.6901, 0.7631, 0.1584], ["Nb", 0.3665, 0.8176, 0.6186], ["O", 0.9094, 0.8792, 0.8158], ["N", 0.2696, 0.093, 0.0465], ["O", 0.4654, 0.3761, 0.1243], ["O", 0.2997, 0.9693, 0.5985], ["O", 0.1377, 0.7097, 0.207], ["O", 0.5055, 0.9427, 0.0664], ["O", 0.7215, 0.86, 0.3996], ["O", 0.5856, 0.8573, 0.8733], ["O", 0.7543, 0.4994, 0.1474], ["N", 0.8985, 0.2937, 0.2694], ["O", 0.5132, 0.2969, 0.4696], ["Nb", 0.8461, 0.9158, 0.4902], ["Ti", 0.2126, 0.7487, 0.8118], ["O", 0.2728, 0.2339, 0.5905], ["Nb", 0.1114, 0.2801, 0.6555], ["Ti", 0.5099, 0.7867, 0.122], ["O", 0.1382, 0.8921, 0.7819], ["Nb", 0.2602, 0.5486, 0.6239], ["Ti", 0.9691, 0.703, 0.2888], ["O", 0.528, 0.8893, 0.6344], ["Ti", 0.4076, 0.0548, 0.1325], ["O", 0.4166, 0.5503, 0.2864], ["O", 0.1438, 0.9298, 0.4121], ["O", 0.3594, 0.7855, 0.7879], ["Ti", 0.341, 0.1881, 0.9224], ["Ti", 0.3042, 0.9622, 0.3939], ["O", 0.3771, 0.0321, 0.8285], ["O", 0.594, 0.3784, 0.9038], ["O", 0.1634, 0.1283, 0.7508], ["Ti", 0.2562, 0.4772, 0.9355], ["Ti", 0.8402, 0.1446, 0.3066], ["O", 0.0739, 0.2557, 0.0822], ["Ti", 0.5209, 0.1588, 0.3805], ["O", 0.3807, 0.0943, 0.4155], ["N", 0.7725, 0.9964, 0.6072], ["N", 0.9121, 0.0595, 0.4329], ["Ti", 0.1197, 0.0993, 0.089], ["Nb", 0.0229, 0.9981, 0.8131], ["O", 0.035, 0.0525, 0.9597], ["O", 0.0433, 0.4678, 0.1957], ["Nb", 0.6064, 0.0237, 0.6263], ["Ti", 0.106, 0.7899, 0.5047], ["Ti", 0.0299, 0.993, 0.2902], ["Ti", 0.4303, 0.2876, 0.6194], ["O", 0.1014, 0.1373, 0.2604], ["Ti", 0.6826, 0.7358, 0.3191], ["N", 0.4869, 0.1546, 0.9864], ["O", 0.3734, 0.248, 0.7767], ["Ti", 0.8859, 0.1527, 0.5789], ["Ti", 0.6097, 0.7086, 0.8844], ["Ti", 0.563, 0.2953, 0.0309], ["O", 0.5806, 0.5993, 0.7636], ["Ti", 0.8888, 0.7618, 0.7121], ["O", 0.278, 0.3257, 0.968], ["N", 0.9409, 0.6757, 0.1183], ["O", 0.7401, 0.7367, 0.6572], ["O", 0.3548, 0.7744, 0.1108], ["O", 0.702, 0.5057, 0.5887], ["N", 0.2115, 0.5816, 0.793], ["O", 0.4052, 0.5043, 0.8867], ["O", 0.9414, 0.1022, 0.7198], ["N", 0.1363, 0.4515, 0.6215], ["O", 0.4586, 0.6727, 0.5889], ["N", 0.0782, 0.5029, 0.9442], ["O", 0.2293, 0.3498, 0.2575], ["O", 0.9016, 0.0457, 0.2068], ["O", 0.9601, 0.6291, 0.7476], ["Ti", 0.2043, 0.811, 0.1138], ["N", 0.0102, 0.2438, 0.5442], ["O", 0.7579, 0.6734, 0.9277], ["Ti", 0.0702, 0.3068, 0.2221], ["O", 0.6022, 0.0573, 0.4624], ["O", 0.4704, 0.1311, 0.6271], ["O", 0.6016, 0.6482, 0.4408], ["O", 0.303, 0.5773, 0.4643], ["O", 0.6946, 0.2806, 0.106], ["O", 0.6901, 0.4157, 0.378], ["O", 0.3868, 0.4488, 0.6626], ["O", 0.0652, 0.673, 0.4183], ["O", 0.5369, 0.6725, 0.0137], ["O", 0.6938, 0.1998, 0.3113], ["O", 0.1632, 0.7517, 0.9739], ["O", 0.761, 0.2501, 0.5609], ["Nb", 0.082, 0.5776, 0.0857], ["Ti", 0.3075, 0.1001, 0.6907], ["O", 0.9495, 0.8502, 0.3273], ["N", 0.2577, 0.5383, 0.0854], ["O", 0.4828, 0.1508, 0.226], ["N", 0.3591, 0.8126, 0.4434], ["Ti", 0.5134, 0.455, 0.7937], ["O", 0.5126, 0.7561, 0.2805], ["Ti", 0.6322, 0.6382, 0.6053], ["Nb", 0.7521, 0.3615, 0.2402], ["Ti", 0.6617, 0.3626, 0.5297], ["Nb", 0.7835, 0.6504, 0.0887], ["N", 0.9622, 0.8243, 0.5784], ["O", 0.3287, 0.9598, 0.24], ["O", 0.5717, 0.3465, 0.6733], ["O", 0.8233, 0.6545, 0.3221], ["Nb", 0.4317, 0.6648, 0.4108], ["O", 0.6144, 0.0667, 0.7896], ["O", 0.0256, 0.3481, 0.7783], ["Ti", 0.0567, 0.5059, 0.778], ["Ti", 0.5197, 0.0067, 0.8949], ["O", 0.1069, 0.9413, 0.1574]]}, "structure_after_r2scan": {"lattice_angstrom": [[11.453, 0.151, 0.018], [0.151, 11.622, 0.268], [0.018, 0.268, 11.793]], "sites_fractional": [["Nb", 0.3439, 0.4535, 0.1978], ["N", 0.2107, 0.7341, 0.6187], ["N", 0.6906, 0.7763, 0.1553], ["Nb", 0.3705, 0.8145, 0.6161], ["O", 0.9041, 0.8794, 0.8151], ["N", 0.2707, 0.106, 0.051], ["O", 0.4724, 0.3808, 0.1312], ["O", 0.3105, 0.9711, 0.6011], ["O", 0.1334, 0.7047, 0.1991], ["O", 0.517, 0.9511, 0.0787], ["O", 0.7229, 0.8676, 0.3901], ["O", 0.5337, 0.8215, 0.9157], ["O", 0.7515, 0.5062, 0.1512], ["N", 0.8983, 0.2941, 0.2684], ["O", 0.5119, 0.2964, 0.4751], ["Nb", 0.8439, 0.9158, 0.4857], ["Ti", 0.2042, 0.7482, 0.8012], ["O", 0.2734, 0.2391, 0.5914], ["Nb", 0.1085, 0.2846, 0.6516], ["Ti", 0.5145, 0.7862, 0.1196], ["O", 0.1331, 0.8964, 0.7703], ["Nb", 0.2567, 0.5508, 0.6243], ["Ti", 0.9742, 0.7024, 0.2846], ["O", 0.5361, 0.8731, 0.6374], ["Ti", 0.4142, 0.062, 0.139], ["O", 0.4157, 0.5541, 0.2917], ["O", 0.1462, 0.9318, 0.4104], ["O", 0.3532, 0.7822, 0.7822], ["Ti", 0.3459, 0.1912, 0.9254], ["Ti", 0.3069, 0.9714, 0.3978], ["O", 0.3716, 0.0267, 0.8408], ["O", 0.5807, 0.3725, 0.9055], ["O", 0.1588, 0.1287, 0.7461], ["Ti", 0.2726, 0.4963, 0.9344], ["Ti", 0.8402, 0.1437, 0.3004], ["O", 0.0749, 0.2639, 0.0805], ["Ti", 0.5213, 0.1615, 0.3838], ["O", 0.375, 0.1088, 0.4167], ["N", 0.7736, 0.9911, 0.6049], ["N", 0.9141, 0.0593, 0.4283], ["Ti", 0.1166, 0.1056, 0.0835], ["Nb", 0.0154, 0.9985, 0.8124], ["O", 0.0376, 0.0526, 0.955], ["O", 0.0403, 0.4679, 0.1943], ["Nb", 0.606, 0.0123, 0.6325], ["Ti", 0.106, 0.7872, 0.4959], ["Ti", 0.0347, 0.9897, 0.2841], ["Ti", 0.4302, 0.286, 0.6212], ["O", 0.1033, 0.136, 0.2555], ["Ti", 0.6856, 0.7424, 0.3156], ["N", 0.4903, 0.1521, 0.9875], ["O", 0.3717, 0.2346, 0.773], ["Ti", 0.8884, 0.1513, 0.57], ["Ti", 0.5597, 0.6692, 0.9077], ["Ti", 0.5617, 0.2906, 0.0383], ["O", 0.5981, 0.5852, 0.7601], ["Ti", 0.8906, 0.7664, 0.7094], ["O", 0.3096, 0.3447, 0.9512], ["N", 0.9353, 0.6762, 0.107], ["O", 0.7496, 0.7364, 0.6422], ["O", 0.3491, 0.7958, 0.1022], ["O", 0.7132, 0.5036, 0.5804], ["N", 0.2121, 0.5806, 0.7906], ["O", 0.4262, 0.5517, 0.8861], ["O", 0.935, 0.1045, 0.7159], ["N", 0.1314, 0.4566, 0.6206], ["O", 0.4607, 0.6658, 0.5913], ["N", 0.0872, 0.4976, 0.9456], ["O", 0.2336, 0.3505, 0.2563], ["O", 0.9036, 0.0458, 0.2014], ["O", 0.9647, 0.634, 0.7543], ["Ti", 0.1959, 0.8077, 0.0989], ["N", 0.0097, 0.2483, 0.5398], ["O", 0.7248, 0.6636, 0.9284], ["Ti", 0.0745, 0.3066, 0.2207], ["O", 0.5942, 0.0501, 0.4666], ["O", 0.4792, 0.1286, 0.636], ["O", 0.6062, 0.6556, 0.4421], ["O", 0.3081, 0.5779, 0.4694], ["O", 0.6998, 0.2831, 0.1062], ["O", 0.6829, 0.4168, 0.3742], ["O", 0.3792, 0.4433, 0.6805], ["O", 0.0679, 0.6685, 0.4138], ["O", 0.5363, 0.6415, 0.0575], ["O", 0.6921, 0.2008, 0.3137], ["O", 0.157, 0.7465, 0.963], ["O", 0.7582, 0.2464, 0.5563], ["Nb", 0.0776, 0.5766, 0.0801], ["Ti", 0.3071, 0.0971, 0.6995], ["O", 0.9549, 0.8489, 0.3261], ["N", 0.2612, 0.544, 0.0853], ["O", 0.4871, 0.1588, 0.2261], ["N", 0.3648, 0.8165, 0.4437], ["Ti", 0.5135, 0.4549, 0.7884], ["O", 0.511, 0.7564, 0.2762], ["Ti", 0.6402, 0.6359, 0.6061], ["Nb", 0.7485, 0.3649, 0.239], ["Ti", 0.662, 0.3666, 0.5261], ["Nb", 0.773, 0.6562, 0.0819], ["N", 0.9658, 0.8244, 0.5744], ["O", 0.3388, 0.9708, 0.2503], ["O", 0.5716, 0.354, 0.6702], ["O", 0.8257, 0.6571, 0.3198], ["Nb", 0.4359, 0.6671, 0.4112], ["O", 0.6164, 0.0246, 0.8008], ["O", 0.0248, 0.3456, 0.7772], ["Ti", 0.0581, 0.5019, 0.7847], ["Ti", 0.5137, 0.9891, 0.9092], ["O", 0.1132, 0.9424, 0.1528]]}, "run_times": ["r²SCAN and HSE06 on the channel's crystal in our DFT code (4 atoms): 11 s on 16 vCPUs (Intel Xeon).", "melt, quench and vibrations of the glass with PET-MAD, 6 runs (109 atoms): 2,332 to 2,613 s each on 4 vCPUs (AMD EPYC).", "r²SCAN relaxation of the glass in our DFT code, 6 runs (109 atoms): 186 to 731 s each on 16 vCPUs (AMD EPYC, Intel Xeon).", "levels of the glass in our DFT code, once with HSE06 and twice with dielectric-dependent PBE0, 6 runs (109 atoms): 435 to 658 s each on 16 vCPUs (Intel Xeon).", "melt and quench of the insulator on the channel with PET-MAD, 10 runs (286 atoms): 554 to 1,786 s each on 16 vCPUs (AMD EPYC, Intel Xeon).", "r²SCAN relaxation of the stack in our DFT code, 10 runs (376 atoms): 370 to 1,316 s each on 16 vCPUs (AMD EPYC, Intel Xeon)."]}